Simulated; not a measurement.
{"material": "LaPt₂ on Ga₂AsSb(110)", "family": "metallic compounds on III–V and II–VI semiconductors", "design": {"semiconductor": "Ga2AsSb", "face": "(110)", "contact": "LaPt2"}, "name": "LaPt₂ on Ga₂AsSb(110)", "semiconductor": "Ga2AsSb", "semiconductor_face": "(110)", "contact": "LaPt2", "contact_structure": "relaxed from COD 1523578", "contact_space_group": "Fd-3m", "spin": "none, so any magnetic order is left out", "terminating_element": null, "segregated_element": null, "method": "Periodic cells of alternating semiconductor and contact, each with two interfaces and its own orientation of the contact, which takes the strain. The learned potential PET-MAD chose each cell's endings and arrangement. Our DFT code then relaxed all but the semiconductor's middle in r²SCAN (PAW, 480 eV). A barrier joins r²SCAN's Fermi level to the bulk's HSE06 band edges through the electrostatic potential in that middle, with spin–orbit coupling in the valence edge. It and the interface energy are means of the cell's two interfaces. The interface energy is against the bulk semiconductor and the strained contact, whose strain energy is the learned potential's, at the chemical potentials given, which are in the middle of any range that is left free, and against the pure element for any added atoms. That with no reservoir has each cell at the potentials that favour it least, of those that the two crystals allow with the difference between the two mixed elements held as given. A relaxation has settled once its forces are under 0.12 eV/Å and the next step promises under 0.03 eV, or once they are under 0.35 eV/Å and two steps have gained under 0.03 eV.", "check_against_measurements": {"summary": "This method failed its comparison with measurements on such contacts. Against 47 published barriers of cleanly laid contacts on III–V crystals, nearly all pure metals and two on an antimony-covered face, it was 0.30 eV off (root mean square), and 0.19 eV too low on average. The difference between two contacts on one crystal was 0.22 eV off, which is worse than the 0.17 eV of predicting none, though the difference between two semiconductors under one metal did beat that. These compounds, the ordered alloys and interface energies are unchecked. So these values are this method's, and aren't known to be a real contact's.", "properties": {}}, "notes": ["arsenic's chemical potential is against its layers as r²SCAN relaxed them, which lie much further apart than in grey arsenic", "every interface is clean and at 0 K; the search lets the outer 3 to 4 Å of each crystal mix, which for a reactive metal can take up most or all of the contact, as that may be only 11 Å thick", "the search is short and can miss the lowest arrangement, and the barriers have no image lowering or band bending", "the k-mesh is shifted to leave out the zone's centre, so states at a band's very edge aren't sampled; a negative barrier means that the Fermi level lies in the band, and its size is rough", "VASP supplied the band edges' small steps from the k-mesh to the true extrema, and the spin–orbit shift", "the two mixed elements' chemical potentials differ as the energies of formation of GaAs and GaSb do, or as nearly as the contact allows", "Ga₂AsSb is an ordered crystal, which stands for the alloy with equal parts", "a parent compound's calculated gap is 0.2 to 0.4 eV too narrow, so this crystal's is probably narrower than the real alloy's"], "caution": "Some of these results are doubtful; see the notes after them.", "electron_barrier_eV": 0.09, "hole_barrier_eV": 0.32, "hse06_band_gap_eV": 0.41, "interface_energy_J_per_m2": 0.12, "interface_energy_with_no_reservoir_J_per_m2": 0.72, "values_are": "means over the cells", "cells_without_a_result": 0, "barrier_standard_error_eV": 0.1, "barrier_standard_error_is": "from the 0.14 eV by which such a contact's cells usually scatter", "chemical_potentials_against_the_elements_eV": {"Ga": -0.2, "As": -0.63, "Sb": -0.2, "La": -1.74, "Pt": -0.87}, "cells": [{"contact_face": "(100)", "contact_strains_percent": [6.8, 0.7], "area_angstrom2": 98.6, "formula": "As28Ga52La26Pt43Sb25", "electron_barrier_eV": 0.16, "hole_barrier_eV": 0.25, "interface_energy_J_per_m2": -0.01, "rough_electron_barriers_at_the_semiconductors_upper_and_lower_faces_from_the_field_in_its_middle_eV": [0.22, 0.1], "k_mesh": [4, 2, 1], "largest_force_eV_per_angstrom": 0.046, "relaxation_settled": true, "thickest_mixed_layer_angstrom": 3.3, "contact_atoms": 69, "contact_atoms_over_3.6_angstrom_from_the_semiconductors": 35, "structure_from_the_learned_potential": {"lattice_angstrom": [[0.0, 5.905, 0.0], [-16.703, 0.0, 0.0], [-3.982, 0.055, 42.264]], "species": ["Pt", "Pt", "Pt", "Pt", "Pt", "Pt", "La", "Pt", "La", "La", "Pt", "Pt", "Pt", "Pt", "Pt", "As", "Ga", "Ga", "Ga", "La", "La", "La", "La", "As", "As", "As", "Pt", "Ga", "Sb", "Sb", "Sb", "Ga", "Sb", "Ga", "Ga", "Ga", "As", "As", "As", "Ga", "Ga", "Ga", "As", "Ga", "Ga", "Ga", "Ga", "Ga", "Sb", "Sb", "Sb", "Sb", "As", "Ga", "As", "Ga", "As", "Ga", "As", "Ga", "Ga", "Sb", "Ga", "Sb", "Ga", "Sb", "Ga", "Sb", "As", "Ga", "As", "Ga", "As", "Ga", "As", "Ga", "Ga", "Sb", "Ga", "Sb", "Ga", "Sb", "Ga", "Sb", "As", "Ga", "As", "Ga", "As", "Ga", "As", "Ga", "Ga", "Sb", "Ga", "Sb", "Ga", "Sb", "Ga", "Sb", "As", "As", "As", "As", "Ga", "Ga", "Ga", "Ga", "Ga", "Ga", "Ga", "Ga", "Sb", "Sb", "Sb", "Sb", "As", "La", "As", "As", "Ga", "La", "Pt", "Ga", "La", "Ga", "As", "La", "Sb", "Pt", "Pt", "Ga", "Pt", "Pt", "Pt", "La", "La", "La", "Pt", "Pt", "Pt", "Pt", "Pt", "Pt", "La", "La", "La", "Pt", "Pt", "Pt", "Pt", "Pt", "Pt", "La", "La", "La", "Pt", "Pt", "Pt", "Pt", "Pt", "Pt", "La", "La", "La", "Pt", "Pt", "Pt", "Pt", "Pt", "Pt", "La", "La", "La"], "cartesian_positions_angstrom": [[-13.693, 1.375, -18.672], [-2.597, 1.61, -18.627], [-5.356, 1.565, -18.547], [-8.111, 1.471, -18.475], [-10.874, 1.438, -18.427], [-16.518, 1.575, -18.244], [-4.052, 4.602, -17.335], [-12.442, 5.77, -16.832], [-9.47, 5.023, -16.708], [-15.476, 4.987, -16.644], [-6.552, 3.026, -16.57], [-1.573, 3.079, -16.538], [-1.613, 0.368, -16.461], [-6.57, 0.323, -16.471], [-14.5, 2.114, -16.213], [-10.613, 2.175, -16.05], [-12.648, 3.664, -15.596], [-6.252, 4.599, -14.72], [-1.794, 4.666, -14.662], [-4.036, 1.59, -14.654], [-8.204, 1.816, -14.274], [-16.568, 1.945, -14.256], [-12.639, 0.769, -14.131], [-8.953, 4.723, -13.578], [-15.954, 4.863, -13.497], [-4.046, 4.456, -13.465], [-13.574, 3.854, -13.203], [-11.123, 3.547, -13.18], [-6.186, 1.515, -11.726], [-2.08, 1.575, -11.736], [-14.488, 1.762, -11.517], [-8.348, 5.852, -11.414], [-10.577, 1.416, -11.515], [-4.109, 5.802, -11.386], [-16.606, 5.98, -11.376], [-12.827, 5.489, -11.34], [-8.359, 4.399, -9.415], [-16.68, 4.481, -9.389], [-4.159, 4.406, -9.368], [-6.248, 3.018, -9.527], [-2.056, 3.056, -9.531], [-10.48, 3.048, -9.426], [-12.532, 4.43, -9.182], [-14.605, 3.1, -9.3], [-8.328, 5.784, -7.317], [-4.166, 5.814, -7.302], [-0.036, 5.804, -7.288], [-12.517, 5.879, -7.211], [-2.086, 1.515, -7.367], [-6.259, 1.489, -7.362], [-10.402, 1.487, -7.317], [-14.65, 1.465, -7.278], [-12.527, 4.429, -5.22], [-14.615, 3.055, -5.22], [-8.351, 4.429, -5.22], [-10.439, 3.055, -5.22], [-4.176, 4.429, -5.22], [-6.264, 3.055, -5.22], [-16.703, 4.429, -5.22], [-2.088, 3.055, -5.22], [-12.527, 5.803, -3.132], [-14.615, 1.476, -3.132], [-8.351, 5.803, -3.132], [-10.439, 1.476, -3.132], [-4.176, 5.803, -3.132], [-6.264, 1.476, -3.132], [-16.703, 5.803, -3.132], [-2.088, 1.476, -3.132], [-12.527, 4.429, -1.044], [-14.615, 3.055, -1.044], [-8.351, 4.429, -1.044], [-10.439, 3.055, -1.044], [-4.176, 4.429, -1.044], [-6.264, 3.055, -1.044], [-16.703, 4.429, -1.044], [-2.088, 3.055, -1.044], [-12.527, 5.803, 1.044], [-14.615, 1.476, 1.044], [-8.351, 5.803, 1.044], [-10.439, 1.476, 1.044], [-4.176, 5.803, 1.044], [-6.264, 1.476, 1.044], [-16.703, 5.803, 1.044], [-2.088, 1.476, 1.044], [-12.527, 4.429, 3.132], [-14.615, 3.055, 3.132], [-8.351, 4.429, 3.132], [-10.439, 3.055, 3.132], [-4.176, 4.429, 3.132], [-6.264, 3.055, 3.132], [-16.703, 4.429, 3.132], [-2.088, 3.055, 3.132], [-12.527, 5.803, 5.22], [-14.615, 1.476, 5.22], [-8.351, 5.803, 5.22], [-10.439, 1.476, 5.22], [-4.176, 5.803, 5.22], [-6.264, 1.476, 5.22], [-16.703, 5.803, 5.22], [-2.088, 1.476, 5.22], [-12.56, 4.354, 7.201], [-4.18, 4.408, 7.264], [-8.327, 4.443, 7.326], [-16.692, 4.396, 7.272], [-10.43, 3.094, 7.272], [-6.258, 3.042, 7.345], [-2.07, 3.052, 7.367], [-14.64, 2.991, 7.348], [-8.33, 5.987, 9.295], [-4.128, 5.869, 9.22], [-12.574, 5.707, 9.196], [-16.708, 5.743, 9.322], [-10.54, 1.478, 9.291], [-2.048, 1.514, 9.559], [-14.65, 1.467, 9.51], [-6.187, 1.657, 9.624], [-11.994, 4.507, 11.276], [-8.794, 3.342, 11.174], [-16.466, 4.49, 11.487], [-3.893, 5.162, 11.565], [-7.982, 0.405, 11.802], [-12.578, 1.598, 11.954], [-2.514, 1.324, 12.215], [-2.068, 3.787, 12.414], [-16.347, 1.54, 12.533], [-14.173, 4.524, 12.575], [-6.484, 4.521, 12.845], [-5.255, 1.705, 13.162], [-10.047, 1.675, 13.708], [-13.872, 2.93, 14.419], [-7.958, 3.138, 14.478], [-2.402, 0.265, 14.503], [-13.871, 6.115, 14.434], [-2.414, 3.402, 14.823], [-7.937, 5.969, 14.397], [-11.193, 4.667, 14.381], [-16.35, 4.446, 15.256], [-5.212, 4.529, 15.587], [-6.585, 1.585, 16.297], [-1.018, 1.421, 16.304], [-3.859, 1.481, 16.228], [-12.229, 1.592, 16.265], [-9.402, 1.513, 16.371], [-14.992, 1.562, 16.479], [-2.371, 4.681, 17.448], [-13.442, 4.494, 17.252], [-8.395, 4.518, 17.119], [-16.349, 5.883, 18.221], [-10.885, 6.013, 18.188], [-5.233, 6.022, 18.215], [-16.44, 3.017, 18.254], [-10.823, 2.977, 18.211], [-5.216, 3.004, 18.211], [-2.434, 1.678, 19.133], [-13.556, 1.537, 19.099], [-7.98, 1.569, 19.064], [-14.997, 4.427, 20.134], [-9.469, 4.552, 20.066], [-3.896, 4.49, 20.096], [-1.065, 4.494, 20.199], [-12.23, 4.478, 20.053], [-6.685, 4.534, 19.977], [-16.306, 1.338, 21.058], [-10.767, 1.536, 21.055], [-5.22, 1.565, 21.051], [-13.556, 2.932, 21.92], [-8.03, 3.118, 21.873], [-2.522, 2.971, 21.952], [-13.582, 5.879, 21.993], [-7.999, 5.945, 21.933], [-2.604, 5.971, 21.966], [-16.415, 4.209, 23.076], [-10.947, 4.5, 22.912], [-5.15, 4.535, 22.916]]}, "structure_relaxed_in_r2scan": {"lattice_angstrom": [[0.0, 5.905, 0.0], [-16.703, 0.0, 0.0], [-4.013, 0.017, 42.3]], "species": ["Pt", "Pt", "Pt", "Pt", "Pt", "Pt", "La", "Pt", "La", "La", "Pt", "Pt", "Pt", "Pt", "Pt", "As", "Ga", "Ga", "Ga", "La", "La", "La", "La", "As", "As", "As", "Pt", "Ga", "Sb", "Sb", "Sb", "Ga", "Sb", "Ga", "Ga", "Ga", "As", "As", "As", "Ga", "Ga", "Ga", "As", "Ga", "Ga", "Ga", "Ga", "Ga", "Sb", "Sb", "Sb", "Sb", "As", "Ga", "As", "Ga", "As", "Ga", "As", "Ga", "Ga", "Sb", "Ga", "Sb", "Ga", "Sb", "Ga", "Sb", "As", "Ga", "As", "Ga", "As", "Ga", "As", "Ga", "Ga", "Sb", "Ga", "Sb", "Ga", "Sb", "Ga", "Sb", "As", "Ga", "As", "Ga", "As", "Ga", "As", "Ga", "Ga", "Sb", "Ga", "Sb", "Ga", "Sb", "Ga", "Sb", "As", "As", "As", "As", "Ga", "Ga", "Ga", "Ga", "Ga", "Ga", "Ga", "Ga", "Sb", "Sb", "Sb", "Sb", "As", "La", "As", "As", "Ga", "La", "Pt", "Ga", "La", "Ga", "As", "La", "Sb", "Pt", "Pt", "Ga", "Pt", "Pt", "Pt", "La", "La", "La", "Pt", "Pt", "Pt", "Pt", "Pt", "Pt", "La", "La", "La", "Pt", "Pt", "Pt", "Pt", "Pt", "Pt", "La", "La", "La", "Pt", "Pt", "Pt", "Pt", "Pt", "Pt", "La", "La", "La", "Pt", "Pt", "Pt", "Pt", "Pt", "Pt", "La", "La", "La"], "cartesian_positions_angstrom": [[-13.683, 1.426, -18.691], [-2.561, 1.625, -18.67], [-5.321, 1.599, -18.564], [-8.084, 1.53, -18.466], [-10.823, 1.485, -18.417], [-16.463, 1.554, -18.262], [-4.027, 4.61, -17.432], [-12.437, 5.75, -16.909], [-9.424, 4.934, -16.762], [-15.567, 4.918, -16.53], [-6.542, 3.023, -16.587], [-1.548, 3.078, -16.58], [-1.598, 0.43, -16.483], [-6.544, 0.36, -16.5], [-14.524, 2.102, -16.225], [-10.642, 2.156, -16.03], [-12.658, 3.671, -15.608], [-6.165, 4.618, -14.795], [-1.893, 4.683, -14.763], [-4.042, 1.595, -14.635], [-8.205, 1.816, -14.276], [-16.596, 1.957, -14.192], [-12.673, 0.786, -14.161], [-9.012, 4.71, -13.602], [-15.884, 4.877, -13.501], [-4.049, 4.442, -13.45], [-13.538, 3.878, -13.217], [-11.132, 3.606, -13.004], [-6.193, 1.497, -11.718], [-2.091, 1.536, -11.705], [-14.512, 1.768, -11.528], [-8.346, 5.825, -11.418], [-10.588, 1.388, -11.49], [-4.121, 5.785, -11.364], [-16.597, 5.949, -11.358], [-12.861, 5.503, -11.32], [-8.362, 4.388, -9.407], [-16.69, 4.466, -9.369], [-4.172, 4.386, -9.356], [-6.262, 2.999, -9.522], [-2.063, 3.042, -9.524], [-10.491, 3.051, -9.422], [-12.538, 4.438, -9.172], [-14.606, 3.098, -9.306], [-8.333, 5.785, -7.315], [-4.171, 5.806, -7.302], [-0.039, 5.809, -7.28], [-12.518, 5.883, -7.203], [-2.094, 1.508, -7.362], [-6.263, 1.482, -7.358], [-10.405, 1.488, -7.315], [-14.651, 1.466, -7.283], [-12.527, 4.429, -5.22], [-14.615, 3.055, -5.22], [-8.351, 4.429, -5.22], [-10.439, 3.055, -5.22], [-4.176, 4.429, -5.22], [-6.264, 3.055, -5.22], [-16.703, 4.429, -5.22], [-2.088, 3.055, -5.22], [-12.527, 5.803, -3.132], [-14.615, 1.476, -3.132], [-8.351, 5.803, -3.132], [-10.439, 1.476, -3.132], [-4.176, 5.803, -3.132], [-6.264, 1.476, -3.132], [-16.703, 5.803, -3.132], [-2.088, 1.476, -3.132], [-12.527, 4.429, -1.044], [-14.615, 3.055, -1.044], [-8.351, 4.429, -1.044], [-10.439, 3.055, -1.044], [-4.176, 4.429, -1.044], [-6.264, 3.055, -1.044], [-16.703, 4.429, -1.044], [-2.088, 3.055, -1.044], [-12.527, 5.803, 1.044], [-14.615, 1.476, 1.044], [-8.351, 5.803, 1.044], [-10.439, 1.476, 1.044], [-4.176, 5.803, 1.044], [-6.264, 1.476, 1.044], [-16.703, 5.803, 1.044], [-2.088, 1.476, 1.044], [-12.527, 4.429, 3.132], [-14.615, 3.055, 3.132], [-8.351, 4.429, 3.132], [-10.439, 3.055, 3.132], [-4.176, 4.429, 3.132], [-6.264, 3.055, 3.132], [-16.703, 4.429, 3.132], [-2.088, 3.055, 3.132], [-12.527, 5.803, 5.22], [-14.615, 1.476, 5.22], [-8.351, 5.803, 5.22], [-10.439, 1.476, 5.22], [-4.176, 5.803, 5.22], [-6.264, 1.476, 5.22], [-16.703, 5.803, 5.22], [-2.088, 1.476, 5.22], [-12.552, 4.336, 7.193], [-4.184, 4.41, 7.247], [-8.321, 4.439, 7.295], [-16.685, 4.398, 7.25], [-10.421, 3.071, 7.293], [-6.26, 3.035, 7.343], [-2.071, 3.068, 7.361], [-14.637, 2.987, 7.352], [-8.264, 5.927, 9.316], [-4.144, 5.884, 9.207], [-12.54, 5.694, 9.182], [-16.717, 5.746, 9.296], [-10.495, 1.441, 9.308], [-2.061, 1.539, 9.539], [-14.64, 1.447, 9.507], [-6.182, 1.699, 9.62], [-12.002, 4.491, 11.32], [-8.843, 3.317, 11.253], [-16.427, 4.44, 11.414], [-3.82, 5.208, 11.536], [-7.987, 0.396, 11.836], [-12.561, 1.572, 11.942], [-2.51, 1.368, 12.214], [-2.006, 3.831, 12.348], [-16.366, 1.5, 12.49], [-14.192, 4.496, 12.613], [-6.556, 4.498, 12.92], [-5.289, 1.7, 13.138], [-10.085, 1.608, 13.808], [-13.906, 2.869, 14.425], [-7.962, 3.098, 14.537], [-2.409, 0.325, 14.544], [-13.91, 6.108, 14.452], [-2.408, 3.384, 14.742], [-7.99, 5.948, 14.49], [-11.269, 4.608, 14.464], [-16.343, 4.418, 15.267], [-5.192, 4.521, 15.592], [-6.597, 1.537, 16.346], [-1.002, 1.428, 16.338], [-3.87, 1.497, 16.269], [-12.219, 1.61, 16.233], [-9.398, 1.549, 16.442], [-14.992, 1.544, 16.523], [-2.356, 4.614, 17.437], [-13.469, 4.504, 17.309], [-8.387, 4.537, 17.148], [-16.369, 5.901, 18.264], [-10.908, 6.001, 18.198], [-5.218, 6.009, 18.242], [-16.456, 3.023, 18.278], [-10.853, 2.998, 18.228], [-5.2, 3.02, 18.223], [-2.433, 1.634, 19.121], [-13.539, 1.547, 19.093], [-7.936, 1.608, 19.076], [-14.987, 4.419, 20.14], [-9.491, 4.544, 20.101], [-3.879, 4.486, 20.097], [-1.057, 4.499, 20.239], [-12.243, 4.486, 20.089], [-6.702, 4.529, 19.986], [-16.278, 1.319, 21.091], [-10.771, 1.545, 21.089], [-5.187, 1.578, 21.081], [-13.554, 2.953, 21.97], [-8.024, 3.168, 21.939], [-2.548, 2.991, 21.984], [-13.595, 5.908, 22.006], [-8.015, 5.993, 21.9], [-2.596, 5.998, 21.958], [-16.441, 4.161, 23.068], [-10.972, 4.517, 22.902], [-5.129, 4.554, 22.908]]}}, {"contact_face": "(100)", "contact_strains_percent": [6.8, 0.7], "area_angstrom2": 98.6, "formula": "As24Ga45La22Pt37Sb24", "electron_barrier_eV": 0.03, "hole_barrier_eV": 0.38, "interface_energy_J_per_m2": 0.25, "k_mesh": [4, 2, 1], "largest_force_eV_per_angstrom": 0.045, "relaxation_settled": true, "thickest_mixed_layer_angstrom": 3.5, "contact_atoms": 59, "contact_atoms_over_3.6_angstrom_from_the_semiconductors": 31, "structure_from_the_learned_potential": {"lattice_angstrom": [[-8.351, 0.0, 0.0], [-4.176, -11.811, 0.0], [-1.34, 5.647, 37.015]], "species": ["Pt", "Pt", "Pt", "Pt", "Pt", "Pt", "La", "La", "La", "Pt", "Pt", "Pt", "Pt", "Pt", "Pt", "La", "La", "Sb", "Ga", "Ga", "Sb", "Sb", "Sb", "La", "Ga", "As", "As", "As", "Ga", "As", "Ga", "Ga", "Ga", "Sb", "Ga", "Ga", "Ga", "Sb", "Sb", "Sb", "As", "Ga", "As", "Ga", "As", "Ga", "As", "Ga", "Ga", "Sb", "Ga", "Sb", "Ga", "Sb", "Ga", "Sb", "As", "Ga", "As", "Ga", "As", "Ga", "As", "Ga", "Ga", "Sb", "Ga", "Sb", "Ga", "Sb", "Ga", "Sb", "As", "Ga", "As", "Ga", "As", "Ga", "As", "Ga", "Ga", "Sb", "Ga", "Sb", "Ga", "Sb", "Ga", "Sb", "As", "As", "As", "Ga", "Ga", "Ga", "Ga", "As", "Ga", "Ga", "Ga", "Sb", "Ga", "Sb", "Sb", "Sb", "La", "Pt", "As", "As", "As", "Ga", "La", "Ga", "La", "Ga", "La", "Pt", "Pt", "As", "Pt", "Pt", "Pt", "Pt", "La", "La", "La", "Pt", "Pt", "Pt", "Pt", "Pt", "Pt", "La", "La", "La", "Pt", "Pt", "Pt", "Pt", "Pt", "Pt", "La", "La", "La", "Pt", "Pt", "Pt", "Pt", "Pt", "Pt", "La", "La", "La"], "cartesian_positions_angstrom": [[-3.341, -3.373, -15.487], [-1.313, -1.443, -15.544], [-9.684, -9.452, -15.386], [-5.504, -5.621, -15.379], [-11.867, -11.31, -15.433], [-7.648, -7.476, -15.379], [-6.753, -10.47, -14.676], [-2.628, -6.05, -14.299], [-5.863, -3.021, -13.755], [-9.573, -3.419, -13.674], [-5.579, 0.179, -13.621], [-3.215, -1.462, -13.515], [-7.567, -5.58, -13.446], [-11.617, -9.376, -13.407], [-5.599, -7.525, -13.331], [-8.616, -0.681, -12.507], [-8.697, -8.206, -12.426], [-3.257, -3.756, -11.825], [-3.505, -7.484, -11.789], [-3.93, -0.058, -11.629], [-5.891, -9.726, -11.676], [-8.275, -3.958, -11.462], [-10.567, -10.58, -11.194], [-5.858, -5.761, -10.758], [-6.415, -2.586, -9.767], [-8.545, -1.296, -9.446], [-4.259, -1.275, -9.409], [-8.228, -7.342, -9.352], [-2.233, -2.76, -9.48], [-4.037, -7.539, -9.169], [-10.235, -8.802, -9.276], [-6.21, -8.816, -9.232], [-8.38, -0.148, -7.308], [-6.254, -4.322, -7.521], [-8.319, -5.959, -7.288], [-4.22, -0.105, -7.265], [-4.152, -5.924, -7.24], [-2.068, -4.375, -7.386], [-10.459, -10.379, -7.231], [-6.283, -10.412, -7.23], [-8.351, -7.381, -5.22], [-10.439, -8.755, -5.22], [-4.176, -7.381, -5.22], [-6.264, -8.755, -5.22], [-4.176, -1.476, -5.22], [-6.264, -2.85, -5.22], [-8.351, -1.476, -5.22], [-2.088, -2.85, -5.22], [-8.351, -6.008, -3.132], [-10.439, -10.334, -3.132], [-4.176, -6.008, -3.132], [-6.264, -10.334, -3.132], [-4.176, -0.103, -3.132], [-6.264, -4.429, -3.132], [-8.351, -0.103, -3.132], [-2.088, -4.429, -3.132], [-8.351, -7.381, -1.044], [-10.439, -8.755, -1.044], [-4.176, -7.381, -1.044], [-6.264, -8.755, -1.044], [-4.176, -1.476, -1.044], [-6.264, -2.85, -1.044], [-8.351, -1.476, -1.044], [-2.088, -2.85, -1.044], [-8.351, -6.008, 1.044], [-10.439, -10.334, 1.044], [-4.176, -6.008, 1.044], [-6.264, -10.334, 1.044], [-4.176, -0.103, 1.044], [-6.264, -4.429, 1.044], [-8.351, -0.103, 1.044], [-2.088, -4.429, 1.044], [-8.351, -7.381, 3.132], [-10.439, -8.755, 3.132], [-4.176, -7.381, 3.132], [-6.264, -8.755, 3.132], [-4.176, -1.476, 3.132], [-6.264, -2.85, 3.132], [-8.351, -1.476, 3.132], [-2.088, -2.85, 3.132], [-8.351, -6.008, 5.22], [-10.439, -10.334, 5.22], [-4.176, -6.008, 5.22], [-6.264, -10.334, 5.22], [-4.176, -0.103, 5.22], [-6.264, -4.429, 5.22], [-8.351, -0.103, 5.22], [-2.088, -4.429, 5.22], [-8.305, -1.633, 7.189], [-4.198, -7.404, 7.191], [-4.151, -1.424, 7.305], [-6.285, -8.711, 7.245], [-2.134, -2.842, 7.304], [-10.475, -8.761, 7.343], [-6.155, -2.928, 7.383], [-8.394, -7.296, 7.466], [-8.263, -0.412, 9.262], [-4.616, -6.501, 9.418], [-4.061, -0.015, 9.375], [-5.917, -10.336, 9.296], [-8.43, -5.414, 9.352], [-10.531, -10.393, 9.458], [-2.422, -4.257, 9.493], [-6.1, -4.255, 9.663], [-8.154, -8.629, 10.631], [-4.94, -8.429, 11.102], [-8.279, -1.555, 11.402], [-4.118, -0.898, 11.71], [-8.308, -5.978, 11.85], [-2.122, -2.602, 12.004], [-3.168, -5.918, 12.08], [-11.143, -9.565, 12.079], [-5.618, -11.072, 12.587], [-6.154, -7.054, 12.739], [-6.126, -2.959, 12.888], [-8.848, -10.618, 12.995], [-9.655, -7.828, 13.173], [-7.514, -8.823, 14.11], [-11.327, -11.432, 13.964], [-2.892, -3.712, 14.091], [-8.982, -2.063, 14.23], [-5.031, -5.608, 14.311], [-8.553, -5.128, 14.683], [-3.828, -8.517, 14.835], [-3.641, -0.908, 14.952], [-6.742, -1.69, 15.803], [-0.638, 0.086, 15.973], [-8.976, -7.805, 15.958], [-4.791, -3.634, 16.064], [-2.847, -5.704, 16.07], [-6.709, -9.696, 16.142], [-10.02, -10.623, 16.654], [-6.042, -6.618, 16.89], [-1.565, -2.783, 16.968], [-6.945, -3.618, 17.795], [-2.63, 0.131, 17.944], [-11.04, -7.792, 17.793], [-4.816, -1.655, 17.862], [-4.63, -9.755, 17.865], [-8.99, -5.765, 17.822], [-7.798, -0.808, 18.784], [-7.939, -8.736, 18.801], [-3.789, -4.686, 18.769], [-2.782, -1.772, 19.855], [-11.033, -9.703, 19.809], [-6.862, -5.626, 19.632], [-9.039, -3.754, 19.676], [-4.748, 0.222, 19.764], [-4.81, -7.612, 19.602], [-5.59, -10.534, 20.731], [-10.283, -6.875, 20.664], [-5.733, -2.757, 20.781]]}, "structure_relaxed_in_r2scan": {"lattice_angstrom": [[-8.351, 0.0, 0.0], [-4.176, -11.811, 0.0], [-1.276, 5.56, 37.034]], "species": ["Pt", "Pt", "Pt", "Pt", "Pt", "Pt", "La", "La", "La", "Pt", "Pt", "Pt", "Pt", "Pt", "Pt", "La", "La", "Sb", "Ga", "Ga", "Sb", "Sb", "Sb", "La", "Ga", "As", "As", "As", "Ga", "As", "Ga", "Ga", "Ga", "Sb", "Ga", "Ga", "Ga", "Sb", "Sb", "Sb", "As", "Ga", "As", "Ga", "As", "Ga", "As", "Ga", "Ga", "Sb", "Ga", "Sb", "Ga", "Sb", "Ga", "Sb", "As", "Ga", "As", "Ga", "As", "Ga", "As", "Ga", "Ga", "Sb", "Ga", "Sb", "Ga", "Sb", "Ga", "Sb", "As", "Ga", "As", "Ga", "As", "Ga", "As", "Ga", "Ga", "Sb", "Ga", "Sb", "Ga", "Sb", "Ga", "Sb", "As", "As", "As", "Ga", "Ga", "Ga", "Ga", "As", "Ga", "Ga", "Ga", "Sb", "Ga", "Sb", "Sb", "Sb", "La", "Pt", "As", "As", "As", "Ga", "La", "Ga", "La", "Ga", "La", "Pt", "Pt", "As", "Pt", "Pt", "Pt", "Pt", "La", "La", "La", "Pt", "Pt", "Pt", "Pt", "Pt", "Pt", "La", "La", "La", "Pt", "Pt", "Pt", "Pt", "Pt", "Pt", "La", "La", "La", "Pt", "Pt", "Pt", "Pt", "Pt", "Pt", "La", "La", "La"], "cartesian_positions_angstrom": [[-3.441, -3.272, -15.53], [-1.291, -1.454, -15.569], [-9.729, -9.414, -15.398], [-5.552, -5.532, -15.42], [-11.971, -11.16, -15.436], [-7.72, -7.397, -15.404], [-6.863, -10.447, -14.69], [-2.503, -6.089, -14.566], [-5.54, -3.121, -13.44], [-9.801, -3.409, -13.646], [-5.701, 0.065, -13.728], [-3.216, -1.295, -13.598], [-7.586, -5.462, -13.479], [-11.612, -9.068, -13.452], [-5.684, -7.405, -13.37], [-8.571, -0.628, -12.639], [-8.72, -8.022, -12.439], [-3.108, -4.42, -11.62], [-3.666, -7.203, -11.857], [-4.012, 0.063, -11.68], [-5.99, -9.675, -11.762], [-8.288, -3.862, -11.531], [-10.6, -10.474, -11.303], [-6.068, -5.76, -10.525], [-6.366, -2.585, -9.764], [-8.514, -1.284, -9.491], [-4.192, -1.29, -9.495], [-8.29, -7.417, -9.31], [-2.183, -2.818, -9.488], [-4.03, -7.546, -9.232], [-10.282, -8.89, -9.239], [-6.193, -8.864, -9.273], [-8.377, -0.172, -7.327], [-6.235, -4.312, -7.482], [-8.313, -5.964, -7.283], [-4.182, -0.148, -7.307], [-4.14, -5.958, -7.273], [-2.064, -4.391, -7.363], [-10.445, -10.436, -7.195], [-6.268, -10.414, -7.232], [-8.351, -7.381, -5.22], [-10.439, -8.755, -5.22], [-4.176, -7.381, -5.22], [-6.264, -8.755, -5.22], [-4.176, -1.476, -5.22], [-6.264, -2.85, -5.22], [-8.351, -1.476, -5.22], [-2.088, -2.85, -5.22], [-8.351, -6.008, -3.132], [-10.439, -10.334, -3.132], [-4.176, -6.008, -3.132], [-6.264, -10.334, -3.132], [-4.176, -0.103, -3.132], [-6.264, -4.429, -3.132], [-8.351, -0.103, -3.132], [-2.088, -4.429, -3.132], [-8.351, -7.381, -1.044], [-10.439, -8.755, -1.044], [-4.176, -7.381, -1.044], [-6.264, -8.755, -1.044], [-4.176, -1.476, -1.044], [-6.264, -2.85, -1.044], [-8.351, -1.476, -1.044], [-2.088, -2.85, -1.044], [-8.351, -6.008, 1.044], [-10.439, -10.334, 1.044], [-4.176, -6.008, 1.044], [-6.264, -10.334, 1.044], [-4.176, -0.103, 1.044], [-6.264, -4.429, 1.044], [-8.351, -0.103, 1.044], [-2.088, -4.429, 1.044], [-8.351, -7.381, 3.132], [-10.439, -8.755, 3.132], [-4.176, -7.381, 3.132], [-6.264, -8.755, 3.132], [-4.176, -1.476, 3.132], [-6.264, -2.85, 3.132], [-8.351, -1.476, 3.132], [-2.088, -2.85, 3.132], [-8.351, -6.008, 5.22], [-10.439, -10.334, 5.22], [-4.176, -6.008, 5.22], [-6.264, -10.334, 5.22], [-4.176, -0.103, 5.22], [-6.264, -4.429, 5.22], [-8.351, -0.103, 5.22], [-2.088, -4.429, 5.22], [-8.3, -1.63, 7.177], [-4.2, -7.404, 7.198], [-4.151, -1.397, 7.301], [-6.285, -8.727, 7.259], [-2.137, -2.833, 7.316], [-10.47, -8.76, 7.357], [-6.138, -2.914, 7.373], [-8.381, -7.283, 7.474], [-8.269, -0.412, 9.257], [-4.688, -6.537, 9.438], [-4.082, -0.01, 9.397], [-5.932, -10.348, 9.315], [-8.401, -5.349, 9.342], [-10.552, -10.389, 9.473], [-2.452, -4.246, 9.517], [-6.036, -4.228, 9.647], [-8.164, -8.588, 10.634], [-4.921, -8.445, 11.105], [-8.314, -1.615, 11.363], [-4.16, -0.996, 11.68], [-8.243, -5.924, 11.864], [-2.141, -2.622, 11.97], [-3.092, -5.972, 12.08], [-11.154, -9.625, 12.136], [-5.645, -11.108, 12.604], [-6.128, -7.068, 12.743], [-6.182, -2.996, 12.852], [-8.784, -10.667, 12.934], [-9.686, -7.891, 13.193], [-7.554, -8.851, 14.118], [-11.299, -11.455, 13.99], [-2.889, -3.72, 14.096], [-8.973, -2.115, 14.264], [-4.988, -5.617, 14.31], [-8.529, -5.148, 14.699], [-3.815, -8.475, 14.832], [-3.702, -0.918, 14.984], [-6.746, -1.715, 15.827], [-0.629, 0.032, 16.006], [-8.972, -7.79, 15.962], [-4.814, -3.648, 16.049], [-2.831, -5.663, 16.085], [-6.714, -9.789, 16.096], [-10.091, -10.618, 16.623], [-6.047, -6.618, 16.89], [-1.578, -2.803, 16.968], [-6.948, -3.652, 17.779], [-2.6, 0.174, 18.01], [-11.026, -7.781, 17.78], [-4.794, -1.663, 17.844], [-4.641, -9.72, 17.816], [-8.998, -5.802, 17.871], [-7.853, -0.818, 18.801], [-7.938, -8.772, 18.79], [-3.774, -4.666, 18.782], [-2.746, -1.834, 19.79], [-10.981, -9.77, 19.694], [-6.9, -5.646, 19.666], [-9.009, -3.768, 19.687], [-4.724, 0.184, 19.751], [-4.834, -7.529, 19.524], [-5.398, -10.355, 20.821], [-10.355, -6.964, 20.676], [-5.83, -2.806, 20.799]]}}], "notes_on_the_results": {"notes": ["at electron barriers under 0.19 eV the Fermi level is inside r²SCAN's own conduction band, whose electrons may hold the barrier up", "in all of its cells the two crystals have mixed, so the interface isn't abrupt: the barrier there is that of the mixed layer found, and not of the contact's own crystal and face, and the interface energy includes the heat of that reaction, as far as this thin cell and short search let it go", "the search could add or remove atoms at the chemical potentials given, as if from a reservoir, and the interface energy includes what that gained; had the two crystals been their only source, with pure elements left over or the alloy's proportions shifted, the same cells would give 0.72 J/m², or less if those elements reacted in turn"]}, "run_times": ["structure search with the learned potential PET-MAD, 3 runs (80 to 174 atoms): 431 to 1,108 s each on 16 vCPUs (AMD EPYC).", "r²SCAN relaxation in our DFT code (174 atoms): 297 s on 60 vCPUs (AMD EPYC).", "r²SCAN single point in our DFT code (174 atoms): 987 s on 60 vCPUs (Intel Xeon).", "r²SCAN relaxation in our DFT code (152 atoms): 391 s on 16 vCPUs (AMD EPYC).", "r²SCAN single point in our DFT code (152 atoms): 204 s on 60 vCPUs (AMD EPYC)."]}